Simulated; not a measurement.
{"material": "amorphous B₆₀H₃₄Si₆ at 1.976 g/cm³", "family": "covalent amorphous films", "design": {"base": "B", "second": "H", "second_percent": 34, "third": "Si", "third_percent": 6, "fourth": null, "fourth_percent": 0, "packing": 97}, "nominal_atomic_percent": {"B": 60.0, "H": 34.0, "Si": 6.0}, "method": "One cell of this glass, which learned potentials quenched from the melt and DFT then relaxed. One cell's values scatter about the glass's. Springs hindered gas molecules from forming while it was hot, and where there is Si they also hinder any O from bonding to C or H. The density is an input. So fast a quench leaves far more dangling bonds than a real film has, and the composition may really crystallise or unmix. VASP then calculated the cells in r²SCAN+rVV10 at one k-point, without spin. A cell counts as relaxed if no force is over 0.15 eV/Å. A learned potential proposes how the ions follow a strain or a field, and directions in which it slides are pinned. That can leave one cell's modulus a fifth too high. The moduli are Voigt's averages, an upper bound. Neighbours are counted within 0.4 Å of the sum of their covalent radii but not across four-membered rings, and their means are over the atoms other than hydrogen. The mean bond length averages each kind of bond's median, and leaves out bonds to hydrogen. The formation energy is from the elements' crystals and molecules, whose runs had their own cutoff and k-meshes, with no correction. The electrons' responses are plain r²SCAN's. The spectrum is of independent electrons on a finer mesh, with the empty bands raised by HSE06's shift. The index is at 633 nm, from ε∞ in a finite field, with that spectrum's dispersion. A defect's absorption can pull a cell's index below √ε∞.", "check_against_measurements": {"summary": "Against measurements on deposited films, at their measured densities, this method's mean error, and its root-mean-square error in a change, were: Young's modulus 15% high and 31% (9 cases, and 4 with no value); index 31% high and 76% (10 cases, and 7 with no value); dielectric constant κ 4% low and 23% (13 cases, and 1 with no value). Over amorphous materials of all sorts, they were 1% high and 2% for 50 bond lengths, and 1% high and 13% for 53 coordination numbers. The index did no better than predicting no change. No formation energy or thermal conductivity was compared.", "properties": {"Young's modulus": {"bar": "missed, with an error in a change of 31%, against a bar of 22% and 143% for predicting no change", "least_change_taken_as_resolved": "37%"}, "dielectric constant κ": {"bar": "missed, with an error in a change of 23%, against a bar of 15% and 40% for predicting no change", "least_change_taken_as_resolved": "27%"}, "mean bond length": {"bar": "missed, with an error in a change of 2.7% among films, against a bar of 2% and 22% for predicting no change", "least_change_taken_as_resolved": "4%"}, "mean coordination number": {"bar": "missed, with an error in a change of 13% (15% among films), against a bar of 10% and 69% for predicting no change", "least_change_taken_as_resolved": "17%"}}, "failed": {"refractive index": "an error in a change of 76%, against a bar of 3.5% and 18% for predicting no change"}}, "atoms_in_the_cell": {"B": 79, "H": 45, "Si": 8}, "density_g_per_cm3": 1.976, "youngs_modulus_gpa": 184.436, "mean_coordination": 5.897, "mean_bond_length_angstrom": 1.809, "formation_energy_ev_per_atom": 0.084, "pressure_gpa": 5.458, "bulk_modulus_gpa": 112.982, "shear_modulus_gpa": 75.101, "hse06_gap_between_levels_at_gamma_ev": 0.944, "failures": ["It gave no response to a field. Its ε∞ was very uneven or far too large, as a level in the gap can make it, and is left out."], "structure_from_the_learned_potential": {"cubic_cell_side_angstrom": 9.812, "positions_angstrom": {"B": [[0.332, 3.718, 5.005], [3.443, 2.3, 2.389], [3.197, 3.431, 5.166], [5.962, 9.233, 5.821], [5.704, 0.555, 8.931], [4.374, 9.045, 6.394], [6.105, 3.23, 3.452], [8.215, 7.398, 5.148], [1.656, 8.381, 0.829], [3.567, 3.526, 1.135], [6.958, 6.213, 5.022], [5.814, 0.698, 2.039], [6.457, 4.387, 2.096], [1.633, 0.003, 5.926], [0.859, 6.423, 8.693], [6.867, 1.634, 3.151], [1.303, 6.622, 3.236], [8.327, 2.171, 1.535], [3.691, 1.74, 4.897], [5.182, 6.294, 5.391], [7.893, 3.853, 1.173], [2.791, 3.373, 6.981], [5.846, 7.351, 8.109], [4.127, 0.709, 2.148], [8.533, 7.717, 6.817], [9.11, 5.047, 0.998], [0.548, 3.106, 6.63], [1.602, 4.954, 2.806], [9.753, 5.694, 2.521], [5.521, 9.095, 7.729], [5.077, 4.351, 1.042], [7.48, 1.115, 9.765], [1.745, 3.829, 4.071], [7.754, 2.807, 9.666], [7.193, 8.438, 7.643], [0.533, 1.246, 6.711], [3.369, 0.556, 6.232], [8.084, 6.109, 6.33], [4.192, 7.88, 7.703], [3.307, 1.781, 7.709], [4.695, 0.366, 0.553], [6.653, 7.989, 4.654], [2.403, 4.81, 1.191], [7.47, 6.724, 7.782], [8.904, 6.75, 1.297], [4.161, 2.397, 6.353], [0.736, 4.325, 1.507], [4.678, 3.654, 2.566], [1.744, 4.262, 5.798], [0.096, 7.722, 0.15], [2.897, 6.872, 0.877], [9.208, 6.193, 9.539], [7.622, 3.28, 2.772], [7.501, 0.591, 1.787], [2.043, 0.646, 7.429], [4.801, 3.37, 9.529], [2.468, 2.258, 3.782], [2.511, 0.589, 4.595], [3.861, 7.325, 6.069], [4.331, 1.695, 9.121], [3.289, 1.535, 0.826], [9.692, 2.141, 5.318], [6.395, 5.694, 6.624], [7.635, 8.845, 5.888], [4.917, 8.119, 5.003], [0.759, 0.834, 4.657], [4.727, 6.26, 7.157], [5.07, 1.917, 2.978], [0.092, 2.207, 2.189], [0.432, 7.722, 2.009], [6.476, 3.992, 0.061], [6.435, 9.746, 0.61], [2.209, 7.725, 2.3], [0.668, 2.448, 3.804], [6.163, 2.308, 8.858], [1.636, 2.256, 7.782], [2.304, 5.727, 9.43], [2.781, 6.112, 2.479], [0.682, 4.912, 9.639]], "H": [[1.386, 8.657, 5.947], [9.693, 8.594, 2.591], [5.555, 7.476, 2.082], [6.536, 5.52, 2.428], [1.288, 2.521, 8.864], [6.639, 4.925, 9.172], [3.787, 6.098, 3.16], [4.498, 8.337, 3.829], [8.544, 3.061, 8.82], [4.874, 5.55, 0.829], [8.102, 6.164, 8.797], [6.738, 8.36, 3.525], [8.355, 0.666, 9.112], [0.426, 0.854, 9.56], [0.106, 0.017, 4.092], [6.387, 4.399, 6.776], [5.815, 7.041, 9.435], [1.198, 6.876, 4.384], [8.316, 0.068, 5.593], [1.753, 5.426, 6.028], [1.918, 9.576, 8.255], [9.325, 8.653, 9.527], [8.22, 9.544, 2.162], [8.335, 3.726, 3.582], [4.76, 1.51, 4.276], [7.754, 9.067, 8.456], [9.0, 5.541, 3.408], [7.832, 7.142, 1.623], [4.757, 4.155, 8.569], [8.861, 5.248, 6.438], [9.306, 4.515, 4.878], [9.567, 3.63, 7.332], [6.033, 3.606, 4.623], [0.587, 3.995, 8.934], [6.677, 8.59, 0.566], [9.415, 0.802, 7.306], [0.815, 1.094, 1.995], [2.762, 7.099, 5.704], [4.292, 8.94, 0.406], [0.762, 3.029, 1.381], [9.602, 8.042, 7.164], [9.065, 7.462, 4.352], [7.177, 5.46, 4.157], [8.496, 2.066, 5.265], [0.66, 6.234, 7.542]], "Si": [[3.198, 9.161, 3.242], [4.411, 4.738, 4.247], [3.467, 4.918, 8.014], [6.114, 2.544, 6.842], [2.431, 7.727, 8.875], [6.98, 1.055, 5.178], [1.544, 0.586, 0.64], [4.793, 7.309, 0.839]]}}, "structure_relaxed_by_dft": {"cubic_cell_side_angstrom": 9.812, "positions_angstrom": {"B": [[0.362, 3.749, 5.045], [3.483, 2.333, 2.353], [3.239, 3.417, 5.131], [5.962, 9.204, 5.882], [5.646, 0.535, 8.893], [4.325, 9.061, 6.373], [6.126, 3.2, 3.449], [8.195, 7.342, 5.124], [1.675, 8.393, 0.837], [3.606, 3.59, 1.15], [6.963, 6.126, 5.062], [5.815, 0.769, 1.893], [6.494, 4.401, 2.085], [1.604, 9.79, 5.943], [0.868, 6.412, 8.7], [6.889, 1.621, 3.076], [1.349, 6.643, 3.279], [8.355, 2.122, 1.564], [3.694, 1.665, 4.896], [5.191, 6.33, 5.335], [7.94, 3.828, 1.163], [2.709, 3.334, 7.028], [5.802, 7.342, 8.087], [4.141, 0.744, 2.143], [8.508, 7.763, 6.795], [9.126, 5.052, 1.006], [0.651, 3.17, 6.644], [1.628, 4.962, 2.826], [9.768, 5.753, 2.516], [5.434, 9.099, 7.714], [5.144, 4.405, 0.987], [7.533, 1.13, 9.807], [1.786, 3.798, 4.069], [7.809, 2.806, 9.637], [7.121, 8.534, 7.48], [0.487, 1.225, 6.741], [3.299, 0.573, 6.252], [8.064, 6.1, 6.406], [4.149, 7.861, 7.682], [3.25, 1.814, 7.767], [4.646, 0.373, 0.522], [6.602, 7.845, 4.62], [2.427, 4.861, 1.205], [7.432, 6.823, 7.799], [8.918, 6.764, 1.313], [4.082, 2.292, 6.374], [0.755, 4.356, 1.526], [4.767, 3.744, 2.52], [1.804, 4.269, 5.766], [0.11, 7.738, 0.127], [2.93, 6.832, 0.903], [9.221, 6.235, 9.545], [7.658, 3.288, 2.776], [7.511, 0.535, 1.744], [1.981, 0.618, 7.451], [4.867, 3.375, 9.506], [2.56, 2.306, 3.772], [2.337, 0.659, 4.538], [3.838, 7.325, 6.007], [4.337, 1.731, 9.125], [3.29, 1.591, 0.807], [9.665, 2.188, 5.36], [6.366, 5.732, 6.71], [7.623, 8.831, 5.777], [4.884, 8.153, 4.979], [0.599, 0.79, 4.807], [4.658, 6.268, 7.128], [5.222, 2.041, 2.609], [0.116, 2.129, 2.241], [0.46, 7.7, 2.043], [6.547, 4.007, 0.03], [6.435, 9.738, 0.52], [2.22, 7.723, 2.328], [0.735, 2.344, 3.848], [6.203, 2.3, 8.888], [1.581, 2.221, 7.851], [2.312, 5.718, 9.404], [2.837, 6.114, 2.497], [0.721, 4.915, 9.649]], "H": [[1.412, 8.62, 5.929], [9.731, 8.594, 2.605], [5.562, 7.404, 2.203], [6.616, 5.527, 2.434], [1.154, 2.447, 8.919], [6.738, 4.941, 9.146], [3.838, 6.132, 3.187], [4.441, 8.444, 3.837], [8.562, 3.071, 8.757], [4.933, 5.6, 0.695], [8.093, 6.306, 8.85], [6.687, 8.176, 3.473], [8.4, 0.678, 9.134], [0.394, 0.792, 9.621], [9.737, 9.791, 4.256], [6.322, 4.524, 6.934], [5.83, 7.079, 9.411], [1.226, 6.846, 4.435], [8.332, 0.018, 5.444], [1.87, 5.433, 6.0], [1.884, 9.564, 8.297], [9.328, 8.661, 9.488], [8.173, 9.442, 2.122], [8.401, 3.728, 3.563], [4.688, 1.279, 4.37], [7.653, 9.252, 8.244], [9.031, 5.573, 3.408], [7.85, 7.192, 1.616], [4.709, 4.137, 8.53], [8.802, 5.209, 6.595], [9.353, 4.569, 4.911], [9.705, 3.728, 7.365], [6.044, 3.525, 4.636], [0.622, 3.981, 8.971], [6.707, 8.58, 0.467], [9.326, 0.845, 7.323], [0.879, 1.048, 2.046], [2.746, 7.096, 5.632], [4.199, 9.019, 0.379], [0.761, 3.046, 1.452], [9.554, 8.128, 7.191], [9.043, 7.389, 4.318], [7.203, 5.291, 4.279], [8.461, 2.154, 5.33], [0.705, 6.297, 7.525]], "Si": [[3.096, 9.255, 3.213], [4.475, 4.717, 4.278], [3.421, 4.916, 7.966], [6.034, 2.246, 6.87], [2.47, 7.716, 8.93], [6.953, 0.997, 5.117], [1.556, 0.6, 0.664], [4.86, 7.278, 0.912]]}}, "run_times": ["melt and quenches on learned NEPs in LAMMPS, and an anneal on PET-MAD-S 1.6, 6 runs (129 to 132 atoms): 6,360 to 11,001 s each on 4 vCPUs (AMD EPYC, Intel Xeon).", "r²SCAN+rVV10 relaxation in VASP, 6 runs (129 to 132 atoms): 444 to 941 s each on 16 vCPUs (AMD EPYC, Intel Xeon).", "r²SCAN response to a field in VASP, 4 runs (130 to 132 atoms): 635 to 1,255 s each on 16 vCPUs (AMD EPYC).", "r²SCAN+rVV10 force constants in VASP, 4 runs (130 to 132 atoms): 451 to 793 s each on 16 vCPUs (AMD EPYC, Intel Xeon).", "r²SCAN+rVV10 elastic constants in VASP, with no result: 749 s on 16 vCPUs (AMD EPYC).", "HSE06 levels in VASP, 4 runs (130 to 132 atoms): 36 to 74 s each on 16 vCPUs (AMD EPYC, Intel Xeon).", "r²SCAN optical spectrum in VASP, 4 runs (130 to 132 atoms): 183 to 390 s each on 16 vCPUs (AMD EPYC).", "r²SCAN+rVV10 elastic constants in VASP, 5 runs (129 to 132 atoms): 695 to 1,618 s each on 16 vCPUs (AMD EPYC)."]}